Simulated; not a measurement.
{"formula": "C14H10ClNO6", "space_group": "P-1", "property": "refractive index and optical absorption", "method": {"name": "r²SCAN+rVV10 by independent particles, moved to HSE06's gap, without excitons, local fields, phonons or spin–orbit coupling", "program": "dft", "known_error": "In our tests on three crystals of molecules or rare-gas atoms the refractive index was 6 to 9% too high, partly because their relaxed cells are denser than the measured ones."}, "notes": ["Local fields, which are strong in a molecule or a molecular ion, would lower the index most along its bonds, and can halve the birefringence, though they hardly changed a carbonate's.", "The onsets rest on HSE06's gap, which is too narrow in such crystals, and leave out excitons, which lower a real edge and so take back much of that error, or reverse it. In our two tests, that gap lay 0.3 and 0.4 eV above the measured edge of absorption.", "Coordinates of k are in the reciprocal axes of the conventional cell.", "The remaining notes are on the crystal's structure and ground state.", "In a crystal of molecules, the gap in r²SCAN+rVV10 was typically 35 to 45% narrower than by G₀W₀ in our tests."], "values": {"refractive_index_at_long_wavelengths": 1.8, "electronic_permittivity": 3.24, "refractive_index_at_589_nm": 1.86, "refractive_index_at_589_nm_by_polarisation": {"at 45° from b": 1.49, "at 16° from a": 1.91, "at 43° from c": 2.12}, "birefringence_at_long_wavelengths": 0.553, "birefringence_at_589_nm": 0.633, "abbe_number": 18, "onset_of_direct_absorption_at_1_per_μm_eV": 4.18, "onset_above_band_gap_eV": 0.02, "onset_of_direct_absorption_at_10_per_μm_eV": 4.23, "direct_absorption_at_589_nm_per_μm": 0, "efficiency_of_an_ideal_solar_cell_0.5_μm_thick_by_direct_absorption_percent": 0.0}, "structure": {"cell": {"a": 6.675, "b": 7.93, "c": 13.359, "alpha": 79.47, "beta": 88.56, "gamma": 66.54}, "sites": [["C", "2i", 0.0125, 0.0039, 0.1556], ["C", "2i", 0.0518, 0.7181, 0.6514], ["C", "2i", 0.0595, 0.5902, 0.7395], ["C", "2i", 0.0928, 0.874, 0.2456], ["C", "2i", 0.137, 0.0976, 0.1089], ["C", "2i", 0.214, 0.7854, 0.6285], ["C", "2i", 0.2461, 0.527, 0.8026], ["C", "2i", 0.3021, 0.8347, 0.2885], ["C", "2i", 0.3447, 0.0615, 0.1503], ["C", "2i", 0.3864, 0.6959, 0.3809], ["C", "2i", 0.3999, 0.7211, 0.6933], ["C", "2i", 0.4115, 0.5896, 0.7781], ["C", "2i", 0.4244, 0.9311, 0.2387], ["C", "2i", 0.4775, 0.6212, 0.0796], ["H", "2i", 0.0465, 0.7032, 0.3514], ["H", "2i", 0.0689, 0.4596, 0.244], ["H", "2i", 0.09, 0.7517, 0.9952], ["H", "2i", 0.1473, 0.9686, 0.8763], ["H", "2i", 0.1958, 0.8873, 0.5597], ["H", "2i", 0.2374, 0.3275, 0.9351], ["H", "2i", 0.3724, 0.4361, 0.5217], ["H", "2i", 0.4144, 0.1007, 0.7291], ["H", "2i", 0.4388, 0.1362, 0.1121], ["H", "2i", 0.4709, 0.2304, 0.3236], ["O", "2i", 0.0344, 0.211, 0.7113], ["O", "2i", 0.0622, 0.2277, 0.0225], ["O", "2i", 0.2803, 0.6064, 0.4243], ["O", "2i", 0.3577, 0.7215, 0.0059], ["O", "2i", 0.4196, 0.3317, 0.583], ["O", "2i", 0.4177, 0.5031, 0.1498], ["N", "2i", 0.3196, 0.3976, 0.8929], ["Cl", "2i", 0.1657, 0.2086, 0.4375]], "relaxed_in": "r²SCAN+rVV10", "starting_structure": "a measured one from the Crystallography Open Database"}, "ground_state": {"method": "r²SCAN+rVV10", "program": "dft", "energy_above_hull_meV_per_atom": 209, "magnetic_order": "none"}, "notes_on_the_results": {"notes": ["Every transition is moved up by 0.74 eV, which makes the least direct gap 4.16 eV, as in HSE06. That is also its band gap.", "The transition across r²SCAN+rVV10's least direct gap, at the zone-boundary point k = (0.5, 0, 0), is forbidden or nearly so: its Kane energy 2|p|²/m is under 0.01 eV. The first transition at that point whose mean Kane energy is 1 eV or more lies 0.10 eV higher. But absorption is strong just above that gap, so the transition across the least direct gap doesn't describe the edge.", "Some polarisation reaches 1 per μm at 4.16 eV, and at 4.37 eV all of them do, a spread of 0.21 eV. The first polarisation lies at 57° from a and the last at 18° from b, 88° apart.", "Up to 11 eV, the mean ε₂, smoothed by 0.1 eV, has 6 peaks, of which the lowest in energy and the most prominent are 3.5 at 4.4 eV, 4.0 at 5.2 eV, 4.5 at 5.8 eV and 3.2 at 6.3 eV."]}, "run_times": {"this_property": ["HSE06 single point with band energies (64 atoms, 12 k-points, bands at 6 k-points): 38 s on 32 vCPUs (Intel Xeon).", "r²SCAN+rVV10 single point with independent-particle optics (64 atoms, 30 k-points, 268 bands, k·p interpolation between the k-points): 1.8 min on 16 vCPUs (Intel Xeon).", "r²SCAN+rVV10 single point with independent-particle optics (64 atoms, 30 k-points, 1 k-point for the optics, 90 empty bands): 42 s on 16 vCPUs (AMD EPYC).", "Together these used 61 vCPU-minutes."]}}